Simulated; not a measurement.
{"formula": "La2Cu3AlGe4", "space_group": "P-4m2", "property": "relaxed structure and formation energy", "method": {"name": "r²SCAN", "program": "dft", "known_error": "On alloys and other crystals with few anions or none in our tests, it missed measured formation enthalpies by 0.05 eV per atom and volumes by 1.5% on average. Its competing phases and elements may have used any of our builds. Put on one zero, their energies agreed within 0.13 meV per atom in nine of ten, but about one magnetic run in fifty ended in another state."}, "notes": ["A learned potential took the relaxation's first steps, and DFT finished it. No distortion of lower symmetry was looked for, except any that an order of spins or orbitals brings, so the crystal may be unstable against one.", "The hull is built from a list of measured and predicted phases of these elements, in the same method. Most of those were relaxed by a learned potential and then loosely by DFT, which in a few left the potential's cell as it was.", "In our tests the cohesive energies of 22 transition metals missed by 0.4 eV per atom on average, and a compound carries its elements' errors in proportion.", "The states at the Fermi level are averaged over about 0.1 eV.", "A label such as Cu1 counts that element's sites, in the structure's order.", "The formation energy is relative to double hcp La, fcc Cu, fcc Al and diamond Ge.", "Our list of phases has no other structure of this formula, so none was compared."], "values": {"formation_energy_eV_per_atom": -0.581, "energy_above_hull_meV_per_atom": 12, "cohesive_energy_eV_per_atom": 4.45, "band_gap_eV": 0.0, "states_at_fermi_level_per_eV_per_atom": 0.17, "unenhanced_sommerfeld_coefficient_mJ_per_K2_per_mol_of_atoms": 0.39, "density_g_per_cm3": 7.02, "volume_Å3_per_atom": 18.59, "magnetic_order": "none", "dimensions_of_bonding": 3, "is_polar": false, "nearest_neighbours_Å": {"Cu–Ge": 2.43, "Al–Ge": 2.57, "La–Ge": 3.23}, "neighbours": {"La": "8 Ge (4 at 3.23 and 4 at 3.29 Å), 6 Cu (4 at 3.23 and 2 at 3.41 Å) and 2 Al at 3.41 Å", "Cu1": "4 Ge at 2.57 Å, 4 Al at 2.99 Å and 4 La at 3.41 Å", "Cu2": "5 Ge (1 at 2.43 and 4 at 2.48 Å) and 4 La at 3.23 Å", "Al": "4 Ge at 2.57 Å, 4 Cu at 2.99 Å and 4 La at 3.41 Å", "Ge1 and Ge2": "4 Cu at 2.48 Å, 4 Ge at 2.99 Å and 4 La at 3.29 Å", "Ge3": "3 Cu (1 at 2.43 and 2 at 2.57 Å), 2 Al at 2.57 Å and 4 La at 3.23 Å"}, "shortest_distances_of_other_pairs_Å": {"Cu–Cu": 3.97}, "lowest_mixture_of_other_formulas": [{"formula": "LaCu2Ge2", "space_group": "I4/mmm", "share_of_atoms": 0.5, "formation_energy_eV_per_atom": -0.601, "structure_is_from": "the Materials Project"}, {"formula": "LaCuGe2", "space_group": "Cmcm", "share_of_atoms": 0.3, "formation_energy_eV_per_atom": -0.678, "structure_is_from": "the Materials Project"}, {"formula": "LaCuAl4Ge2", "space_group": "R-3m", "share_of_atoms": 0.2, "formation_energy_eV_per_atom": -0.443, "structure_is_by_analogy": true}], "energy_above_that_mixture_meV_per_atom": 12}, "structure": {"cell": {"a": 4.23, "c": 10.388}, "sites": [["La", "2g", 0, 0.5, 0.2574], ["Cu", "1a", 0, 0, 0], ["Cu", "2g", 0, 0.5, 0.6253], ["Al", "1b", 0.5, 0.5, 0], ["Ge", "1c", 0.5, 0.5, 0.5], ["Ge", "1d", 0, 0, 0.5], ["Ge", "2g", 0, 0.5, 0.8589]], "relaxed_in": "r²SCAN", "before_relaxation": {"source": "a calculated one from the Alexandria database", "space_group": "P-4m2", "cell": {"a": 4.263, "c": 10.41}, "sites": [["La", "2g", 0, 0.5, 0.2565], ["Cu", "1a", 0, 0, 0], ["Cu", "2g", 0, 0.5, 0.6259], ["Al", "1b", 0.5, 0.5, 0], ["Ge", "1c", 0.5, 0.5, 0.5], ["Ge", "1d", 0, 0, 0.5], ["Ge", "2g", 0, 0.5, 0.8588]]}}, "notes_on_the_results": {"notes": ["No lower state came from starting with parallel spins.", "It has no gap, as the valence and conduction bands overlap, by at least 0.27 eV."]}, "run_times": {"relaxation_and_ground_state": ["The learned potential PET-MAD, first guess at the structure, which DFT may not use (10 atoms): 12 s on 4 vCPUs (AMD EPYC).", "r²SCAN single point, 5 runs (10 atoms): from 13 s (196 k-points, light settings) to 24 s (486 k-points) on 4 vCPUs (AMD EPYC), summing to 95 s.", "r²SCAN relaxation (10 atoms, 196 k-points, 7 steps): 31 s on 4 vCPUs (AMD EPYC).", "r²SCAN relaxation (10 atoms, 486 k-points, 4 steps): 15 s on 16 vCPUs (AMD EPYC).", "r²SCAN single point with band energies, 2 runs (10 atoms, 256 k-points): 16 s (bands at 126 k-points) and 23 s (bands at 379 k-points) on 16 vCPUs (AMD EPYC).", "r²SCAN single point with band energies, 2 runs (10 atoms, 256 k-points): 16 s (bands at 20 k-points) and 25 s (bands at 45 k-points) on 4 vCPUs (AMD EPYC).", "Together these used 26 vCPU-minutes."]}}